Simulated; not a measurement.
{"formula": "BaTeSe3", "space_group": "Pnma", "property": "spin–orbit splittings at the band edges", "method": {"name": "r²SCAN with spin–orbit coupling", "program": "dft", "known_error": "In our tests on 11 semiconductors with no atom heavier than tellurium, r²SCAN's split-off energies were typically 5% under the measured ones (in Carrier and Wei, arXiv:cond-mat/0403409), while its gaps are usually too narrow, and its spin splittings have had only one test against measurement (Sakano et al., arXiv:1205.3005)."}, "notes": ["The bands, and so the gap, were made self-consistent with spin–orbit coupling, with no atom moved.", "The crystal has an inversion, which with time reversal keeps every level twofold, so no band's spins are split.", "Coordinates of k are in the reciprocal axes of the conventional cell.", "The remaining notes are on the crystal's structure and ground state.", "The gap in r²SCAN+rVV10 is typically 20 to 30% too narrow, by our tests."], "values": {"r²SCAN_gap_without_the_coupling_eV": 1.48, "r²SCAN_gap_with_the_coupling_eV": 1.41, "valence_top_at": "near k = (0.5, 0.25, 0)", "conduction_bottom_at": "Γ", "valence_spin_splitting_meV": 0, "valence_spin_splitting_coefficient_α_eV_Å": 0, "conduction_spin_splitting_meV": 0, "conduction_spin_splitting_coefficient_α_eV_Å": 0}, "structure": {"cell": {"a": 7.561, "b": 7.218, "c": 11.449}, "sites": [["Ba", "4c", 0.2459, 0.25, 0.0868], ["Te", "4c", 0.4714, 0.25, 0.7547], ["Se", "4c", 0.1372, 0.25, 0.5533], ["Se", "8d", 0.1304, 0.5168, 0.8441]], "relaxed_in": "r²SCAN+rVV10", "starting_structure": "a calculated one from the Alexandria database"}, "ground_state": {"method": "r²SCAN+rVV10", "program": "dft", "energy_above_hull_meV_per_atom": 0, "magnetic_order": "none"}, "notes_on_the_results": {"notes": ["Without the coupling, neither edge is a threefold level that lies clear of the other bands, so no split-off energy is given."]}, "run_times": {"this_property": ["r²SCAN single point (20 atoms, 18 k-points): 18 s on 4 vCPUs (AMD EPYC).", "r²SCAN single point (20 atoms, 72 k-points): 13 s on 16 vCPUs (AMD EPYC).", "r²SCAN single point with band energies, 3 runs (20 atoms, 18 k-points): from 13 s (bands at 26 k-points) to 16 s (bands at 54 k-points) on 16 vCPUs (AMD EPYC), summing to 43 s.", "r²SCAN+SOC single point with band energies (20 atoms, 18 k-points, with a search for the band edges over many further k-points): 34 s on 16 vCPUs (AMD EPYC).", "Together these used 25 vCPU-minutes."]}}